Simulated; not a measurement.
{"material": "Ba on GaP(001)", "family": "semiconductors under one contact", "design": {"semiconductor": "GaP", "face": "(001)", "contact": "Ba"}, "name": "Ba on GaP(001)", "semiconductor": "GaP", "semiconductor_face": "(001)", "contact": "Ba", "contact_structure": "bcc", "contact_space_group": "Im-3m", "spin": "none, so any magnetic order is left out", "terminating_element": null, "segregated_element": null, "method": "Periodic cells of alternating semiconductor and contact, each with two interfaces and its own orientation of the contact, which takes the strain. The learned potential PET-MAD chose each cell's endings and arrangement. Our DFT code then relaxed all but the semiconductor's middle in r²SCAN (PAW, 480 eV). That build's own runs of the bulk crystals set its energies and levels against tables of the crystals' lattices, energies of formation and HSE06 band edges. Those tables and the comparison with measurements were made beforehand, with older builds of our DFT code. The potential searched cell 1 twice, on slabs with 6 and with 12 Å of the contact, and the first structure was kept unless the second was over 0.02 J/m² lower by that potential. A barrier joins r²SCAN's Fermi level to the bulk's HSE06 band edges through the electrostatic potential in that middle, with spin–orbit coupling in the valence edge. It and the interface energy are means of the cell's two interfaces. The interface energy is against the bulk semiconductor and the strained contact, whose strain energy is the learned potential's, at the chemical potentials given, which are in the middle of any range that is left free, and against the pure element for any added atoms. That with no reservoir has each cell at the potentials that favour it least, of those that the two crystals allow. A relaxation has settled once its forces are under 0.12 eV/Å and the next step promises under 0.03 eV, or once they are under 0.35 eV/Å and two steps have gained under 0.03 eV.", "check_against_measurements": {"summary": "The calculated electron barriers were compared with 84 published values, for cleanly laid metals and a few silicides on 16 semiconductors, and their difference between two semiconductors under one contact was 0.42 eV off (root mean square), or 0.38 eV without two partly finished cases. Diamond, SiC, GaN and ZnO were then set aside, as their barriers had been 0.6 to 1.2 eV off in separate checks of changing the contact, and on the other eleven it was 0.30 eV off, against 0.58 eV for predicting none, with barriers that were 0.16 eV too low on average, and nearly 0.4 eV on ZnS, ZnTe and CdTe. The difference between two contacts on one III–V crystal was worse than predicting none, and so was that between two nitrides or other such compounds on Si or Ge. On Ge, counting a later comparison, six of the seven contacts that were calculated under 0.35 eV measure 0.49 to 0.60. The ordered alloys, InAs, GaSb, AlSb, AlP, BP, BAs, BeTe, CdSe, the polar faces of CdS, compound contacts on any of these but Si and Ge, hole barriers, interface energies and the effect of changing the face are unchecked.", "properties": {"electron barrier": {"bar": "missed, with an error in a change of 0.42 eV, against a bar of 0.40 and 1.50 for predicting no change, once two partly finished cases are counted", "least_change_taken_as_resolved": "0.45 eV"}}, "failed": {"a barrier's change between two contacts on one III–V crystal": "an error in a change of 0.22 eV, against a bar of 0.40 and 0.17 for predicting no change", "a barrier's change between two nitrides or other such compounds on Si or Ge": "an error in a change of 0.36 eV, against a bar of 0.40 and 0.26 for predicting no change"}}, "notes": ["every interface is clean and at 0 K; the search lets the outer 3 to 4 Å of each crystal mix, which for a reactive metal can take up most or all of the contact, as that may be only 11 Å thick", "the search is short and can miss the lowest arrangement, and the barriers have no image lowering or band bending", "the k-mesh is shifted to leave out the zone's centre, so states at a band's very edge aren't sampled; a negative barrier means that the Fermi level lies in the band, and its size is rough", "VASP supplied the band edges' small steps from the k-mesh to the true extrema, and the spin–orbit shift"], "caution": "Some of these results are doubtful; see the notes after them.", "electron_barrier_eV": 1.14, "hole_barrier_eV": 1.1, "hse06_band_gap_eV": 2.23, "interface_energy_J_per_m2": -1.33, "interface_energy_with_no_reservoir_J_per_m2": -0.98, "values_are": "means over the cells", "cells_without_a_result": 0, "barrier_standard_error_eV": 0.09, "barrier_standard_error_is": "from these cells' scatter", "chemical_potentials_against_the_elements_eV": {"Ga": -0.53, "P": -0.53, "Ba": 0.0}, "cells": [{"contact_face": "(100)", "contact_strains_percent": [-3.8, -3.8], "area_angstrom2": 118.8, "formula": "Ba31Ga72P80", "electron_barrier_eV": 1.16, "hole_barrier_eV": 1.07, "interface_energy_J_per_m2": -1.51, "rough_electron_barriers_at_the_semiconductors_upper_and_lower_faces_from_the_field_in_its_middle_eV": null, "k_mesh": [4, 4, 1], "largest_force_eV_per_angstrom": 0.032, "relaxation_settled": true, "thickest_mixed_layer_angstrom": 7.4, "contact_atoms": 31, "contact_atoms_over_3.6_angstrom_from_the_semiconductors": 0, "structure_from_the_learned_potential": {"lattice_angstrom": [[7.707, 7.707, 0.0], [-7.707, 7.707, 0.0], [-0.155, -0.816, 39.634]], "species": ["P", "P", "P", "Ba", "Ba", "Ba", "Ba", "Ba", "Ba", "Ba", "P", "P", "P", "P", "Ba", "P", "Ba", "P", "Ga", "Ba", "Ga", "Ga", "Ga", "Ga", "Ba", "Ga", "Ga", "Ga", "P", "P", "P", "P", "P", "P", "P", "Ga", "Ga", "Ga", "Ga", "Ga", "Ga", "Ga", "Ga", "P", "P", "P", "P", "P", "P", "P", "P", "Ga", "Ga", "Ga", "Ga", "Ga", "Ga", "Ga", "Ga", "P", "P", "P", "P", "P", "P", "P", "P", "Ga", "Ga", "Ga", "Ga", "Ga", "Ga", "Ga", "Ga", "P", "P", "P", "P", "P", "P", "P", "P", "Ga", "Ga", "Ga", "Ga", "Ga", "Ga", "Ga", "Ga", "P", "P", "P", "P", "P", "P", "P", "P", "Ga", "Ga", "Ga", "Ga", "Ga", "Ga", "Ga", "Ga", "P", "P", "P", "P", "P", "P", "P", "P", "Ga", "Ga", "Ga", "Ga", "Ga", "Ga", "Ga", "Ga", "P", "P", "P", "P", "P", "P", "P", "P", "Ga", "Ga", "Ga", "Ga", "Ga", "Ga", "Ga", "Ga", "P", "P", "P", "P", "P", "P", "P", "P", "Ga", "Ga", "Ga", "Ga", "Ga", "Ga", "Ba", "Ga", "Ga", "P", "P", "P", "P", "P", "Ba", "Ba", "Ba", "Ba", "Ba", "Ba", "Ba", "Ba", "P", "Ba", "P", "P", "Ba", "Ba", "Ba", "Ba", "Ba", "Ba", "Ba", "Ba", "Ba", "Ba"], "cartesian_positions_angstrom": [[-0.336, 0.499, -18.445], [2.914, 9.992, -18.077], [-0.489, 14.379, -16.752], [-2.358, 6.906, -16.229], [-2.298, 11.685, -16.026], [5.484, 9.42, -16.071], [2.09, 12.378, -15.692], [0.876, 4.646, -15.417], [-6.062, 8.721, -15.063], [1.806, 8.64, -14.953], [3.386, 5.824, -14.111], [-0.384, 6.929, -13.882], [-4.284, 6.677, -13.779], [0.021, 11.228, -13.817], [6.322, 6.343, -13.311], [2.994, 3.799, -13.243], [-2.227, 9.124, -12.93], [4.518, 9.249, -13.061], [-0.711, 1.806, -12.938], [-2.172, 4.835, -12.432], [3.198, 7.38, -12.12], [0.744, 3.75, -11.802], [0.676, 7.53, -11.778], [-4.732, 7.48, -11.49], [2.389, 11.084, -11.596], [-0.794, 11.478, -11.456], [-7.101, 7.897, -11.375], [-3.364, 11.617, -11.249], [0.147, 5.71, -10.344], [0.036, 9.489, -10.329], [-0.007, 13.473, -10.296], [-3.878, 9.538, -10.234], [3.882, 5.96, -10.261], [-0.121, 2.075, -10.195], [-3.905, 5.754, -10.113], [-1.898, 5.802, -8.858], [1.979, 5.769, -8.849], [5.81, 5.88, -8.859], [-1.905, 9.542, -8.873], [-5.809, 5.749, -8.763], [-5.816, 9.654, -8.836], [-2.376, 1.976, -8.904], [2.35, 9.543, -8.778], [-1.923, 11.563, -7.582], [1.904, 11.499, -7.475], [-1.948, 3.863, -7.514], [1.937, 7.667, -7.461], [5.776, 7.776, -7.508], [1.947, 3.86, -7.484], [-1.891, 7.689, -7.468], [-5.827, 7.711, -7.482], [7.685, 7.725, -6.114], [-0.007, 3.85, -6.139], [-3.859, 3.87, -6.12], [-3.866, 7.701, -6.134], [-3.82, 11.56, -6.138], [3.874, 7.695, -6.111], [0.011, 7.711, -6.102], [-0.04, 11.551, -6.135], [0.0, 1.927, -4.769], [-0.0, 5.781, -4.769], [-3.854, 5.781, -4.769], [-3.854, 9.634, -4.769], [3.854, 5.781, -4.769], [3.854, 9.634, -4.769], [0.0, 9.634, -4.769], [0.0, 13.488, -4.769], [1.927, 13.488, -3.406], [1.927, 1.927, -3.406], [-1.927, 1.927, -3.406], [-1.927, 5.781, -3.406], [-1.927, 9.634, -3.406], [5.781, 5.781, -3.406], [1.927, 5.781, -3.406], [1.927, 9.634, -3.406], [-5.781, 7.708, -2.044], [1.927, 3.854, -2.044], [-1.927, 3.854, -2.044], [-1.927, 7.708, -2.044], [-1.927, 11.561, -2.044], [5.781, 7.708, -2.044], [1.927, 7.708, -2.044], [1.927, 11.561, -2.044], [-3.854, 3.854, -0.681], [-3.854, 7.708, -0.681], [7.708, 7.708, -0.681], [-0.0, 3.854, -0.681], [0.0, 7.708, -0.681], [0.0, 11.561, -0.681], [-3.854, 11.561, -0.681], [3.854, 7.708, -0.681], [-3.854, 5.781, 0.681], [-3.854, 9.634, 0.681], [0.0, 1.927, 0.681], [-0.0, 5.781, 0.681], [0.0, 9.634, 0.681], [0.0, 13.488, 0.681], [3.854, 5.781, 0.681], [3.854, 9.634, 0.681], [-1.927, 1.927, 2.044], [-1.927, 5.781, 2.044], [-5.781, 5.781, 2.044], [-5.781, 9.634, 2.044], [1.927, 5.781, 2.044], [1.927, 9.634, 2.044], [-1.927, 9.634, 2.044], [-1.927, 13.488, 2.044], [-1.927, 3.854, 3.406], [-1.927, 7.708, 3.406], [-5.781, 7.708, 3.406], [1.927, 3.854, 3.406], [1.927, 7.708, 3.406], [1.927, 11.561, 3.406], [-1.927, 11.561, 3.406], [5.781, 7.708, 3.406], [7.708, 7.708, 4.769], [-0.0, 3.854, 4.769], [3.854, 11.561, 4.769], [-3.854, 7.708, 4.769], [-3.854, 11.561, 4.769], [3.854, 7.708, 4.769], [0.0, 7.708, 4.769], [0.0, 11.561, 4.769], [0.054, 1.933, 6.128], [-0.03, 5.775, 6.195], [-3.898, 5.788, 6.153], [-3.866, 9.636, 6.147], [3.802, 5.774, 6.113], [3.849, 9.633, 6.125], [0.036, 9.633, 6.119], [0.04, 13.485, 6.104], [-1.924, 13.442, 7.345], [-1.893, 1.929, 7.409], [-1.898, 9.661, 7.431], [-1.998, 5.735, 7.521], [1.936, 9.687, 7.531], [1.926, 5.776, 7.555], [-5.767, 9.582, 7.58], [1.889, 13.476, 7.587], [5.829, 7.646, 8.652], [-1.893, 11.603, 8.768], [-1.978, 7.795, 8.872], [2.005, 7.724, 8.907], [1.938, 3.843, 8.948], [-2.047, 3.731, 8.915], [2.053, 11.546, 8.94], [-5.703, 7.709, 9.022], [7.624, 7.671, 10.092], [-0.031, 7.652, 10.115], [4.086, 7.804, 10.111], [0.065, 11.627, 10.104], [-0.118, 3.929, 10.156], [-3.747, 11.446, 10.197], [-3.68, 5.658, 10.702], [-2.662, 8.964, 11.056], [4.62, 10.118, 11.222], [-0.253, 9.663, 11.502], [3.963, 5.832, 11.532], [-0.432, 1.989, 11.575], [-0.363, 5.83, 11.674], [0.222, 13.486, 11.659], [-5.464, 8.146, 12.27], [2.191, 8.143, 12.525], [1.832, 4.093, 12.82], [-2.09, 11.513, 13.017], [5.954, 7.524, 13.305], [1.502, 11.948, 14.059], [-1.303, 7.736, 14.027], [-1.859, 3.735, 14.1], [-3.922, 6.182, 14.448], [-5.398, 8.459, 15.961], [3.85, 6.05, 17.961], [-1.88, 2.658, 17.244], [2.894, 8.925, 17.372], [1.033, 4.613, 17.53], [-0.996, 15.013, 17.844], [-2.313, 11.052, 17.59], [-3.265, 5.555, 17.466], [1.08, 12.212, 20.487], [0.023, 7.961, 20.51], [-2.08, 2.712, 20.39], [4.091, 6.138, 20.996], [-5.272, 8.72, 20.55]]}, "structure_relaxed_in_r2scan": {"lattice_angstrom": [[7.707, 7.707, 0.0], [-7.707, 7.707, 0.0], [-0.095, -0.847, 39.905]], "species": ["P", "P", "P", "Ba", "Ba", "Ba", "Ba", "Ba", "Ba", "Ba", "P", "P", "P", "P", "Ba", "P", "Ba", "P", "Ga", "Ba", "Ga", "Ga", "Ga", "Ga", "Ba", "Ga", "Ga", "Ga", "P", "P", "P", "P", "P", "P", "P", "Ga", "Ga", "Ga", "Ga", "Ga", "Ga", "Ga", "Ga", "P", "P", "P", "P", "P", "P", "P", "P", "Ga", "Ga", "Ga", "Ga", "Ga", "Ga", "Ga", "Ga", "P", "P", "P", "P", "P", "P", "P", "P", "Ga", "Ga", "Ga", "Ga", "Ga", "Ga", "Ga", "Ga", "P", "P", "P", "P", "P", "P", "P", "P", "Ga", "Ga", "Ga", "Ga", "Ga", "Ga", "Ga", "Ga", "P", "P", "P", "P", "P", "P", "P", "P", "Ga", "Ga", "Ga", "Ga", "Ga", "Ga", "Ga", "Ga", "P", "P", "P", "P", "P", "P", "P", "P", "Ga", "Ga", "Ga", "Ga", "Ga", "Ga", "Ga", "Ga", "P", "P", "P", "P", "P", "P", "P", "P", "Ga", "Ga", "Ga", "Ga", "Ga", "Ga", "Ga", "Ga", "P", "P", "P", "P", "P", "P", "P", "P", "Ga", "Ga", "Ga", "Ga", "Ga", "Ga", "Ba", "Ga", "Ga", "P", "P", "P", "P", "P", "Ba", "Ba", "Ba", "Ba", "Ba", "Ba", "Ba", "Ba", "P", "Ba", "P", "P", "Ba", "Ba", "Ba", "Ba", "Ba", "Ba", "Ba", "Ba", "Ba", "Ba"], "cartesian_positions_angstrom": [[-0.405, 0.524, -18.513], [2.809, 9.998, -18.076], [-0.683, 14.307, -16.977], [-2.389, 6.929, -16.317], [-2.419, 11.757, -16.05], [5.338, 9.322, -16.162], [1.954, 12.377, -15.863], [0.77, 4.507, -15.246], [-6.111, 8.636, -15.559], [1.801, 8.566, -14.987], [3.341, 5.798, -14.041], [-0.428, 6.952, -13.889], [-4.402, 6.702, -13.873], [-0.038, 11.212, -13.845], [6.346, 6.372, -13.377], [2.912, 3.785, -13.184], [-2.313, 9.134, -13.0], [4.57, 9.228, -13.118], [-0.647, 1.878, -13.326], [-2.261, 4.85, -12.551], [3.224, 7.397, -12.13], [0.577, 3.657, -11.774], [0.655, 7.537, -11.777], [-4.829, 7.458, -11.562], [2.36, 11.085, -11.684], [-0.838, 11.487, -11.47], [-7.197, 8.037, -11.46], [-3.425, 11.602, -11.233], [0.126, 5.689, -10.36], [0.041, 9.508, -10.328], [-0.018, 13.521, -10.344], [-3.896, 9.511, -10.21], [3.874, 5.967, -10.255], [-0.023, 2.062, -10.019], [-3.909, 5.746, -10.166], [-1.887, 5.805, -8.915], [1.966, 5.752, -8.866], [5.818, 5.886, -8.884], [-1.902, 9.542, -8.893], [-5.818, 5.746, -8.816], [-5.776, 9.642, -8.74], [-2.239, 1.984, -8.872], [2.371, 9.553, -8.82], [-1.915, 11.566, -7.586], [1.915, 11.507, -7.497], [-1.944, 3.896, -7.511], [1.938, 7.671, -7.488], [5.779, 7.765, -7.492], [1.972, 3.876, -7.448], [-1.888, 7.681, -7.485], [-5.795, 7.675, -7.462], [7.701, 7.719, -6.117], [0.001, 3.853, -6.141], [-3.863, 3.877, -6.131], [-3.842, 7.692, -6.133], [-3.798, 11.567, -6.133], [3.861, 7.691, -6.121], [0.019, 7.711, -6.119], [-0.02, 11.55, -6.152], [0.0, 1.927, -4.769], [0.0, 5.781, -4.769], [-3.854, 5.781, -4.769], [-3.854, 9.634, -4.769], [3.854, 5.781, -4.769], [3.854, 9.634, -4.769], [0.0, 9.634, -4.769], [0.0, 13.488, -4.769], [1.927, 13.488, -3.406], [1.927, 1.927, -3.406], [-1.927, 1.927, -3.406], [-1.927, 5.781, -3.406], [-1.927, 9.634, -3.406], [5.781, 5.781, -3.406], [1.927, 5.781, -3.406], [1.927, 9.634, -3.406], [-5.781, 7.708, -2.044], [1.927, 3.854, -2.044], [-1.927, 3.854, -2.044], [-1.927, 7.708, -2.044], [-1.927, 11.561, -2.044], [5.781, 7.708, -2.044], [1.927, 7.708, -2.044], [1.927, 11.561, -2.044], [-3.854, 3.854, -0.681], [-3.854, 7.708, -0.681], [7.708, 7.708, -0.681], [0.0, 3.854, -0.681], [0.0, 7.708, -0.681], [0.0, 11.561, -0.681], [-3.854, 11.561, -0.681], [3.854, 7.708, -0.681], [-3.854, 5.781, 0.681], [-3.854, 9.634, 0.681], [0.0, 1.927, 0.681], [0.0, 5.781, 0.681], [0.0, 9.634, 0.681], [0.0, 13.488, 0.681], [3.854, 5.781, 0.681], [3.854, 9.634, 0.681], [-1.927, 1.927, 2.044], [-1.927, 5.781, 2.044], [-5.781, 5.781, 2.044], [-5.781, 9.634, 2.044], [1.927, 5.781, 2.044], [1.927, 9.634, 2.044], [-1.927, 9.634, 2.044], [-1.927, 13.488, 2.044], [-1.927, 3.854, 3.406], [-1.927, 7.708, 3.406], [-5.781, 7.708, 3.406], [1.927, 3.854, 3.406], [1.927, 7.708, 3.406], [1.927, 11.561, 3.406], [-1.927, 11.561, 3.406], [5.781, 7.708, 3.406], [7.708, 7.708, 4.769], [0.0, 3.854, 4.769], [3.854, 11.561, 4.769], [-3.854, 7.708, 4.769], [-3.854, 11.561, 4.769], [3.854, 7.708, 4.769], [0.0, 7.708, 4.769], [0.0, 11.561, 4.769], [0.057, 1.929, 6.125], [-0.019, 5.78, 6.181], [-3.912, 5.786, 6.146], [-3.867, 9.638, 6.139], [3.811, 5.778, 6.11], [3.849, 9.629, 6.12], [0.035, 9.634, 6.118], [0.044, 13.486, 6.1], [-1.916, 13.442, 7.349], [-1.892, 1.935, 7.408], [-1.901, 9.659, 7.434], [-2.0, 5.756, 7.501], [1.939, 9.686, 7.528], [1.93, 5.776, 7.554], [-5.764, 9.582, 7.581], [1.888, 13.479, 7.598], [5.856, 7.65, 8.654], [-1.902, 11.606, 8.765], [-2.012, 7.792, 8.856], [1.992, 7.731, 8.902], [1.943, 3.844, 8.932], [-2.044, 3.751, 8.887], [2.058, 11.534, 8.938], [-5.67, 7.716, 9.027], [7.667, 7.654, 10.098], [-0.069, 7.646, 10.085], [4.089, 7.777, 10.092], [0.06, 11.609, 10.095], [-0.112, 3.923, 10.129], [-3.756, 11.417, 10.199], [-3.688, 5.649, 10.706], [-2.774, 8.956, 11.042], [4.711, 10.128, 11.161], [-0.351, 9.648, 11.478], [3.962, 5.826, 11.519], [-0.414, 1.986, 11.562], [-0.396, 5.827, 11.631], [0.268, 13.452, 11.639], [-5.501, 8.104, 12.443], [2.154, 8.196, 12.438], [1.801, 4.134, 12.835], [-2.09, 11.535, 13.03], [5.932, 7.528, 13.264], [1.491, 11.975, 14.142], [-1.335, 7.709, 14.017], [-1.86, 3.638, 14.223], [-3.87, 6.096, 14.595], [-5.49, 8.22, 16.177], [3.856, 6.057, 18.061], [-1.781, 2.696, 17.466], [2.952, 8.894, 17.207], [1.089, 4.531, 17.632], [-1.045, 15.028, 17.904], [-2.408, 11.074, 17.524], [-3.036, 5.61, 17.655], [1.051, 12.346, 20.466], [0.049, 8.197, 20.566], [-2.169, 2.619, 20.603], [4.01, 6.104, 21.08], [-5.195, 8.638, 20.627]]}}, {"contact_face": "(310)", "contact_strains_percent": [1.4, -3.8], "area_angstrom2": 118.8, "formula": "Ba25Ga64P75", "electron_barrier_eV": 0.98, "hole_barrier_eV": 1.26, "interface_energy_J_per_m2": -1.21, "rough_electron_barriers_at_the_semiconductors_upper_and_lower_faces_from_the_field_in_its_middle_eV": null, "k_mesh": [4, 4, 1], "largest_force_eV_per_angstrom": 0.107, "relaxation_settled": true, "thickest_mixed_layer_angstrom": 3.2, "contact_atoms": 25, "contact_atoms_over_3.6_angstrom_from_the_semiconductors": 2, "structure_from_the_learned_potential": {"lattice_angstrom": [[7.707, 7.707, 0.0], [-7.707, 7.707, 0.0], [0.473, -7.204, 33.624]], "species": ["Ba", "P", "P", "Ba", "Ba", "Ba", "Ba", "Ba", "Ba", "Ba", "Ba", "P", "P", "P", "P", "P", "P", "P", "P", "Ga", "Ga", "Ga", "Ga", "Ga", "Ga", "Ga", "Ga", "P", "P", "P", "P", "P", "P", "P", "P", "Ga", "Ga", "Ga", "Ga", "Ga", "Ga", "Ga", "Ga", "P", "P", "P", "P", "P", "P", "P", "P", "Ga", "Ga", "Ga", "Ga", "Ga", "Ga", "Ga", "Ga", "P", "P", "P", "P", "P", "P", "P", "P", "Ga", "Ga", "Ga", "Ga", "Ga", "Ga", "Ga", "Ga", "P", "P", "P", "P", "P", "P", "P", "P", "Ga", "Ga", "Ga", "Ga", "Ga", "Ga", "Ga", "Ga", "P", "P", "P", "P", "P", "P", "P", "P", "Ga", "Ga", "Ga", "Ga", "Ga", "Ga", "Ga", "Ga", "P", "P", "P", "P", "P", "P", "P", "P", "Ga", "Ga", "Ga", "Ga", "Ga", "Ga", "Ga", "Ga", "P", "P", "P", "P", "P", "P", "P", "P", "Ga", "Ga", "Ga", "Ga", "Ga", "Ga", "Ga", "Ga", "P", "P", "P", "P", "P", "P", "P", "P", "Ba", "Ba", "Ba", "Ba", "Ba", "Ba", "Ba", "Ba", "P", "Ba", "Ba", "Ba", "Ba", "Ba", "Ba", "Ba", "Ba"], "cartesian_positions_angstrom": [[-0.764, 9.031, -16.276], [0.418, 11.445, -14.636], [0.182, 13.657, -14.21], [1.682, 7.646, -12.335], [6.051, 7.68, -12.087], [-2.052, 7.668, -11.909], [-5.753, 7.672, -11.86], [-1.731, 11.602, -11.774], [1.872, 3.868, -12.0], [-1.989, 3.718, -11.771], [1.914, 11.498, -11.79], [0.029, 1.91, -10.32], [-0.016, 5.78, -10.395], [-3.85, 9.788, -10.358], [-0.003, 9.546, -10.342], [3.829, 6.53, -10.158], [3.822, 8.886, -10.16], [-3.857, 5.696, -10.28], [0.031, 13.518, -10.228], [-5.754, 9.659, -8.882], [-1.827, 1.812, -8.814], [-1.938, 9.636, -8.889], [1.81, 5.878, -8.858], [-1.907, 5.783, -8.881], [1.818, 9.506, -8.812], [5.866, 5.891, -8.788], [-5.767, 5.779, -8.812], [1.942, 3.896, -7.553], [-1.933, 3.824, -7.556], [-1.945, 11.585, -7.542], [1.947, 11.509, -7.53], [-1.939, 7.711, -7.52], [-5.747, 7.73, -7.501], [1.858, 7.684, -7.388], [5.829, 7.713, -7.365], [7.781, 7.712, -6.083], [0.006, 3.854, -6.154], [-3.844, 3.845, -6.136], [-3.843, 7.71, -6.122], [-3.86, 11.568, -6.137], [3.839, 7.708, -6.09], [-0.068, 7.709, -6.083], [0.001, 11.56, -6.149], [0.0, 1.927, -4.769], [0.0, 5.781, -4.769], [-3.854, 5.781, -4.769], [-3.854, 9.634, -4.769], [3.854, 5.781, -4.769], [3.854, 9.634, -4.769], [0.0, 9.634, -4.769], [0.0, 13.488, -4.769], [1.927, 13.488, -3.406], [1.927, 1.927, -3.406], [-1.927, 1.927, -3.406], [-1.927, 5.781, -3.406], [-1.927, 9.634, -3.406], [5.781, 5.781, -3.406], [1.927, 5.781, -3.406], [1.927, 9.634, -3.406], [-5.781, 7.708, -2.044], [1.927, 3.854, -2.044], [-1.927, 3.854, -2.044], [-1.927, 7.708, -2.044], [-1.927, 11.561, -2.044], [5.781, 7.708, -2.044], [1.927, 7.708, -2.044], [1.927, 11.561, -2.044], [-3.854, 3.854, -0.681], [-3.854, 7.708, -0.681], [7.708, 7.708, -0.681], [0.0, 3.854, -0.681], [0.0, 7.708, -0.681], [0.0, 11.561, -0.681], [-3.854, 11.561, -0.681], [3.854, 7.708, -0.681], [-3.854, 5.781, 0.681], [-3.854, 9.634, 0.681], [0.0, 1.927, 0.681], [0.0, 5.781, 0.681], [0.0, 9.634, 0.681], [0.0, 13.488, 0.681], [3.854, 5.781, 0.681], [3.854, 9.634, 0.681], [-1.927, 1.927, 2.044], [-1.927, 5.781, 2.044], [-5.781, 5.781, 2.044], [-5.781, 9.634, 2.044], [1.927, 5.781, 2.044], [1.927, 9.634, 2.044], [-1.927, 9.634, 2.044], [-1.927, 13.488, 2.044], [-1.927, 3.854, 3.406], [-1.927, 7.708, 3.406], [-5.781, 7.708, 3.406], [1.927, 3.854, 3.406], [1.927, 7.708, 3.406], [1.927, 11.561, 3.406], [-1.927, 11.561, 3.406], [5.781, 7.708, 3.406], [7.708, 7.708, 4.769], [0.0, 3.854, 4.769], [3.854, 11.561, 4.769], [-3.854, 7.708, 4.769], [-3.854, 11.561, 4.769], [3.854, 7.708, 4.769], [0.0, 7.708, 4.769], [0.0, 11.561, 4.769], [-0.001, 1.928, 6.131], [-0.002, 5.78, 6.128], [-3.852, 5.781, 6.132], [-3.856, 9.633, 6.137], [3.848, 5.779, 6.131], [3.854, 9.635, 6.135], [0.002, 9.631, 6.132], [0.004, 13.487, 6.126], [-1.925, 13.488, 7.478], [-5.78, 5.784, 7.488], [-1.923, 5.784, 7.491], [1.921, 5.782, 7.493], [5.783, 9.643, 7.494], [-1.923, 9.629, 7.493], [-5.785, 9.638, 7.497], [1.926, 9.628, 7.498], [-1.917, 3.865, 8.862], [5.784, 7.704, 8.838], [1.923, 11.564, 8.848], [1.922, 3.86, 8.863], [1.926, 7.699, 8.867], [-5.793, 7.709, 8.855], [-1.92, 11.564, 8.842], [-1.916, 7.701, 8.864], [-0.02, 15.409, 10.212], [0.004, 3.853, 10.238], [3.874, 7.694, 10.2], [-3.857, 3.86, 10.196], [-3.841, 11.575, 10.195], [-0.001, 11.57, 10.206], [-3.859, 7.696, 10.195], [0.008, 7.701, 10.237], [-0.022, 1.914, 11.659], [3.867, 9.627, 11.62], [0.02, 5.769, 11.728], [3.877, 5.777, 11.66], [-0.021, 13.489, 11.667], [-3.877, 5.776, 11.653], [-3.848, 9.64, 11.621], [0.005, 9.646, 11.647], [5.767, 7.691, 13.259], [1.983, 3.804, 13.137], [-1.984, 3.814, 13.15], [-5.809, 7.742, 13.126], [1.901, 11.55, 13.155], [-1.916, 11.549, 13.186], [1.997, 7.762, 13.14], [-1.958, 7.728, 13.113], [-2.33, 7.673, 16.247], [-4.001, 10.047, 17.553], [-0.037, 9.244, 17.617], [3.596, 9.995, 17.262], [0.162, 5.671, 16.253], [-4.953, 6.255, 16.779], [-2.209, 5.636, 18.613], [3.378, 6.207, 17.905], [-0.572, 13.251, 17.622]]}, "structure_relaxed_in_r2scan": {"lattice_angstrom": [[7.707, 7.707, 0.0], [-7.707, 7.707, 0.0], [0.499, -7.101, 33.766]], "species": ["Ba", "P", "P", "Ba", "Ba", "Ba", "Ba", "Ba", "Ba", "Ba", "Ba", "P", "P", "P", "P", "P", "P", "P", "P", "Ga", "Ga", "Ga", "Ga", "Ga", "Ga", "Ga", "Ga", "P", "P", "P", "P", "P", "P", "P", "P", "Ga", "Ga", "Ga", "Ga", "Ga", "Ga", "Ga", "Ga", "P", "P", "P", "P", "P", "P", "P", "P", "Ga", "Ga", "Ga", "Ga", "Ga", "Ga", "Ga", "Ga", "P", "P", "P", "P", "P", "P", "P", "P", "Ga", "Ga", "Ga", "Ga", "Ga", "Ga", "Ga", "Ga", "P", "P", "P", "P", "P", "P", "P", "P", "Ga", "Ga", "Ga", "Ga", "Ga", "Ga", "Ga", "Ga", "P", "P", "P", "P", "P", "P", "P", "P", "Ga", "Ga", "Ga", "Ga", "Ga", "Ga", "Ga", "Ga", "P", "P", "P", "P", "P", "P", "P", "P", "Ga", "Ga", "Ga", "Ga", "Ga", "Ga", "Ga", "Ga", "P", "P", "P", "P", "P", "P", "P", "P", "Ga", "Ga", "Ga", "Ga", "Ga", "Ga", "Ga", "Ga", "P", "P", "P", "P", "P", "P", "P", "P", "Ba", "Ba", "Ba", "Ba", "Ba", "Ba", "Ba", "Ba", "P", "Ba", "Ba", "Ba", "Ba", "Ba", "Ba", "Ba", "Ba"], "cartesian_positions_angstrom": [[-0.916, 8.862, -16.196], [0.294, 11.302, -14.631], [0.077, 13.514, -14.239], [1.712, 7.666, -12.326], [6.052, 7.705, -12.177], [-2.065, 7.706, -11.923], [-5.737, 7.693, -11.869], [-1.764, 11.646, -11.813], [1.882, 3.866, -11.935], [-1.992, 3.729, -11.792], [1.897, 11.506, -11.849], [0.026, 1.905, -10.304], [-0.015, 5.81, -10.38], [-3.846, 9.793, -10.308], [-0.007, 9.572, -10.344], [3.847, 6.538, -10.171], [3.849, 8.872, -10.155], [-3.864, 5.682, -10.27], [0.028, 13.536, -10.243], [-5.761, 9.663, -8.879], [-1.826, 1.811, -8.827], [-1.927, 9.643, -8.894], [1.824, 5.886, -8.872], [-1.908, 5.779, -8.897], [1.837, 9.514, -8.845], [5.862, 5.894, -8.81], [-5.768, 5.777, -8.835], [1.939, 3.902, -7.542], [-1.933, 3.825, -7.549], [-1.94, 11.589, -7.538], [1.942, 11.513, -7.534], [-1.937, 7.71, -7.521], [-5.755, 7.726, -7.502], [1.865, 7.696, -7.401], [5.829, 7.711, -7.373], [7.776, 7.709, -6.092], [0.002, 3.855, -6.162], [-3.847, 3.846, -6.15], [-3.845, 7.709, -6.135], [-3.855, 11.567, -6.148], [3.842, 7.708, -6.103], [-0.063, 7.708, -6.098], [0.0, 11.56, -6.159], [0.0, 1.927, -4.769], [0.0, 5.781, -4.769], [-3.854, 5.781, -4.769], [-3.854, 9.634, -4.769], [3.854, 5.781, -4.769], [3.854, 9.634, -4.769], [0.0, 9.634, -4.769], [0.0, 13.488, -4.769], [1.927, 13.488, -3.406], [1.927, 1.927, -3.406], [-1.927, 1.927, -3.406], [-1.927, 5.781, -3.406], [-1.927, 9.634, -3.406], [5.781, 5.781, -3.406], [1.927, 5.781, -3.406], [1.927, 9.634, -3.406], [-5.781, 7.708, -2.044], [1.927, 3.854, -2.044], [-1.927, 3.854, -2.044], [-1.927, 7.708, -2.044], [-1.927, 11.561, -2.044], [5.781, 7.708, -2.044], [1.927, 7.708, -2.044], [1.927, 11.561, -2.044], [-3.854, 3.854, -0.681], [-3.854, 7.708, -0.681], [7.708, 7.708, -0.681], [0.0, 3.854, -0.681], [0.0, 7.708, -0.681], [0.0, 11.561, -0.681], [-3.854, 11.561, -0.681], [3.854, 7.708, -0.681], [-3.854, 5.781, 0.681], [-3.854, 9.634, 0.681], [0.0, 1.927, 0.681], [0.0, 5.781, 0.681], [0.0, 9.634, 0.681], [0.0, 13.488, 0.681], [3.854, 5.781, 0.681], [3.854, 9.634, 0.681], [-1.927, 1.927, 2.044], [-1.927, 5.781, 2.044], [-5.781, 5.781, 2.044], [-5.781, 9.634, 2.044], [1.927, 5.781, 2.044], [1.927, 9.634, 2.044], [-1.927, 9.634, 2.044], [-1.927, 13.488, 2.044], [-1.927, 3.854, 3.406], [-1.927, 7.708, 3.406], [-5.781, 7.708, 3.406], [1.927, 3.854, 3.406], [1.927, 7.708, 3.406], [1.927, 11.561, 3.406], [-1.927, 11.561, 3.406], [5.781, 7.708, 3.406], [7.708, 7.708, 4.769], [0.0, 3.854, 4.769], [3.854, 11.561, 4.769], [-3.854, 7.708, 4.769], [-3.854, 11.561, 4.769], [3.854, 7.708, 4.769], [0.0, 7.708, 4.769], [0.0, 11.561, 4.769], [0.005, 1.929, 6.129], [0.004, 5.781, 6.128], [-3.854, 5.782, 6.128], [-3.856, 9.634, 6.133], [3.846, 5.781, 6.126], [3.851, 9.636, 6.131], [0.005, 9.633, 6.129], [0.007, 13.489, 6.124], [-1.926, 13.49, 7.472], [-5.778, 5.782, 7.5], [-1.924, 5.781, 7.488], [1.924, 5.783, 7.506], [5.783, 9.644, 7.488], [-1.923, 9.63, 7.49], [-5.782, 9.64, 7.508], [1.926, 9.633, 7.507], [-1.928, 3.863, 8.85], [5.778, 7.708, 8.824], [1.925, 11.564, 8.858], [1.925, 3.862, 8.87], [1.934, 7.705, 8.873], [-5.793, 7.708, 8.861], [-1.918, 11.568, 8.825], [-1.917, 7.701, 8.851], [-0.035, 15.409, 10.21], [-0.018, 3.856, 10.228], [3.886, 7.701, 10.218], [-3.85, 3.858, 10.216], [-3.821, 11.59, 10.197], [-0.014, 11.576, 10.21], [-3.849, 7.697, 10.197], [0.002, 7.71, 10.232], [-0.052, 1.918, 11.63], [3.889, 9.632, 11.637], [0.006, 5.777, 11.692], [3.9, 5.788, 11.645], [-0.032, 13.493, 11.642], [-3.861, 5.78, 11.638], [-3.822, 9.652, 11.596], [-0.01, 9.657, 11.629], [5.802, 7.687, 13.305], [1.973, 3.796, 13.044], [-1.982, 3.839, 13.222], [-5.798, 7.761, 13.086], [1.883, 11.558, 13.131], [-1.914, 11.582, 13.282], [1.986, 7.757, 13.126], [-1.949, 7.739, 13.12], [-2.35, 7.591, 16.246], [-4.044, 9.981, 17.556], [-0.131, 9.1, 17.66], [3.444, 10.048, 17.3], [0.302, 5.598, 16.312], [-5.06, 6.344, 16.779], [-2.232, 5.411, 18.533], [3.379, 6.274, 18.172], [-0.605, 13.036, 17.867]]}}, {"contact_face": "(110)", "contact_strains_percent": [5.4, -6.8], "area_angstrom2": 89.1, "formula": "Ba26Ga48P56", "electron_barrier_eV": 1.28, "hole_barrier_eV": 0.96, "interface_energy_J_per_m2": -1.26, "k_mesh": [4, 4, 1], "largest_force_eV_per_angstrom": 0.091, "relaxation_settled": true, "thickest_mixed_layer_angstrom": 3.0, "contact_atoms": 26, "contact_atoms_over_3.6_angstrom_from_the_semiconductors": 10, "structure_from_the_learned_potential": {"lattice_angstrom": [[3.854, 7.707, 0.0], [-7.707, 7.707, 0.0], [-1.062, -4.211, 40.45]], "species": ["P", "P", "Ba", "Ba", "Ba", "Ba", "Ba", "P", "P", "P", "P", "P", "P", "Ga", "Ga", "Ga", "Ga", "Ga", "Ga", "P", "P", "P", "P", "P", "P", "Ga", "Ga", "Ga", "Ga", "Ga", "Ga", "P", "P", "P", "P", "P", "P", "Ga", "Ga", "Ga", "Ga", "Ga", "Ga", "P", "P", "P", "P", "P", "P", "Ga", "Ga", "Ga", "Ga", "Ga", "Ga", "P", "P", "P", "P", "P", "P", "Ga", "Ga", "Ga", "Ga", "Ga", "Ga", "P", "P", "P", "P", "P", "P", "Ga", "Ga", "Ga", "Ga", "Ga", "Ga", "P", "P", "P", "P", "P", "P", "Ga", "Ga", "Ga", "Ga", "Ga", "Ga", "P", "P", "P", "P", "P", "P", "Ga", "Ga", "Ga", "Ga", "Ga", "Ga", "P", "P", "P", "P", "P", "P", "Ba", "Ba", "Ba", "Ba", "Ba", "Ba", "Ba", "Ba", "Ba", "Ba", "Ba", "Ba", "Ba", "Ba", "Ba", "Ba", "Ba", "Ba", "Ba", "Ba", "Ba"], "cartesian_positions_angstrom": [[-0.874, 3.065, -14.717], [-4.606, 13.786, -14.404], [1.697, 3.693, -12.289], [-6.138, 6.82, -12.081], [1.854, 7.652, -11.838], [-2.126, 3.909, -11.828], [-2.128, 8.195, -11.73], [-0.045, 5.73, -10.398], [0.055, 1.676, -10.401], [-3.868, 6.032, -10.306], [0.015, 9.692, -10.277], [-3.836, 10.421, -10.157], [-3.881, 12.696, -10.114], [-1.928, 5.829, -8.901], [1.966, 9.575, -8.902], [-5.829, 9.687, -8.894], [1.804, 5.636, -8.849], [-5.704, 5.701, -8.831], [-1.818, 9.815, -8.798], [-1.908, 3.85, -7.55], [-5.783, 7.711, -7.566], [-1.933, 7.767, -7.543], [1.943, 7.643, -7.545], [1.846, 3.806, -7.415], [-1.868, 11.609, -7.36], [0.014, -0.002, -6.156], [-0.054, 3.854, -6.095], [0.006, 7.71, -6.159], [-3.773, 3.853, -6.097], [-3.861, 7.708, -6.159], [-3.881, 11.564, -6.113], [0.0, 1.927, -4.769], [0.0, 5.781, -4.769], [0.0, 9.634, -4.769], [-3.854, 5.781, -4.769], [-3.854, 9.634, -4.769], [-3.854, 13.488, -4.769], [-5.781, 5.781, -3.406], [-5.781, 9.634, -3.406], [1.927, 5.781, -3.406], [-1.927, 1.927, -3.406], [-1.927, 5.781, -3.406], [-1.927, 9.634, -3.406], [-5.781, 7.708, -2.044], [1.927, 3.854, -2.044], [1.927, 7.708, -2.044], [-1.927, 3.854, -2.044], [-1.927, 7.708, -2.044], [-1.927, 11.561, -2.044], [-3.854, 3.854, -0.681], [-3.854, 7.708, -0.681], [-3.854, 11.561, -0.681], [0.0, 0.0, -0.681], [0.0, 3.854, -0.681], [0.0, 7.708, -0.681], [-3.854, 5.781, 0.681], [-3.854, 9.634, 0.681], [-3.854, 13.488, 0.681], [0.0, 1.927, 0.681], [0.0, 5.781, 0.681], [0.0, 9.634, 0.681], [1.927, 9.634, 2.044], [-1.927, 5.781, 2.044], [-1.927, 9.634, 2.044], [-5.781, 5.781, 2.044], [-5.781, 9.634, 2.044], [1.927, 5.781, 2.044], [-1.927, 3.854, 3.406], [-1.927, 7.708, 3.406], [-1.927, 11.561, 3.406], [-5.781, 7.708, 3.406], [1.927, 3.854, 3.406], [1.927, 7.708, 3.406], [0.0, 0.0, 4.769], [0.0, 3.854, 4.769], [0.0, 7.708, 4.769], [-3.854, 3.854, 4.769], [-3.854, 7.708, 4.769], [-3.854, 11.561, 4.769], [-0.001, 1.925, 6.134], [-0.001, 5.779, 6.13], [-0.002, 9.634, 6.13], [-3.856, 5.781, 6.131], [-3.856, 9.635, 6.134], [-3.856, 13.488, 6.134], [-1.928, 5.781, 7.488], [-1.926, 9.638, 7.491], [1.924, 9.632, 7.491], [1.924, 5.779, 7.493], [-5.78, 5.784, 7.493], [-5.782, 9.635, 7.496], [-1.933, 3.853, 8.849], [-1.924, 7.709, 8.849], [-1.921, 11.564, 8.856], [1.917, 7.705, 8.856], [-5.779, 7.708, 8.861], [1.921, 3.854, 8.861], [-3.848, 11.565, 10.204], [-3.862, 15.412, 10.204], [-0.015, 3.855, 10.21], [-3.84, 7.707, 10.209], [-0.008, 7.706, 10.218], [-3.847, 3.855, 10.217], [-3.858, 13.487, 11.652], [-3.839, 9.638, 11.648], [-0.022, 1.921, 11.648], [-0.024, 5.775, 11.663], [-0.004, 9.633, 11.665], [-3.837, 5.784, 11.662], [1.913, 3.83, 13.128], [-5.776, 7.729, 13.124], [1.905, 7.676, 13.17], [-1.912, 11.593, 13.17], [-1.927, 7.726, 13.22], [-1.935, 3.833, 13.218], [-3.862, 11.088, 17.304], [-3.936, 6.42, 17.276], [-0.023, 9.615, 17.302], [0.021, 5.156, 17.248], [0.005, 0.569, 17.304], [-5.773, 9.721, 20.732], [-1.902, 12.763, 20.899], [-1.996, 8.076, 20.838], [-1.953, 3.465, 20.799], [1.87, 6.538, 20.828], [0.041, 0.557, 24.116], [-4.038, 11.761, 24.541], [-3.97, 7.164, 24.8], [0.111, 9.093, 24.592], [-0.158, 4.64, 24.604]]}, "structure_relaxed_in_r2scan": {"lattice_angstrom": [[3.854, 7.707, 0.0], [-7.707, 7.707, 0.0], [-1.107, -4.172, 40.536]], "species": ["P", "P", "Ba", "Ba", "Ba", "Ba", "Ba", "P", "P", "P", "P", "P", "P", "Ga", "Ga", "Ga", "Ga", "Ga", "Ga", "P", "P", "P", "P", "P", "P", "Ga", "Ga", "Ga", "Ga", "Ga", "Ga", "P", "P", "P", "P", "P", "P", "Ga", "Ga", "Ga", "Ga", "Ga", "Ga", "P", "P", "P", "P", "P", "P", "Ga", "Ga", "Ga", "Ga", "Ga", "Ga", "P", "P", "P", "P", "P", "P", "Ga", "Ga", "Ga", "Ga", "Ga", "Ga", "P", "P", "P", "P", "P", "P", "Ga", "Ga", "Ga", "Ga", "Ga", "Ga", "P", "P", "P", "P", "P", "P", "Ga", "Ga", "Ga", "Ga", "Ga", "Ga", "P", "P", "P", "P", "P", "P", "Ga", "Ga", "Ga", "Ga", "Ga", "Ga", "P", "P", "P", "P", "P", "P", "Ba", "Ba", "Ba", "Ba", "Ba", "Ba", "Ba", "Ba", "Ba", "Ba", "Ba", "Ba", "Ba", "Ba", "Ba", "Ba", "Ba", "Ba", "Ba", "Ba", "Ba"], "cartesian_positions_angstrom": [[-0.818, 3.058, -14.693], [-4.547, 13.752, -14.413], [1.69, 3.688, -12.308], [-6.146, 6.815, -12.086], [1.842, 7.653, -11.856], [-2.138, 3.925, -11.838], [-2.141, 8.2, -11.734], [-0.039, 5.719, -10.379], [0.057, 1.67, -10.394], [-3.87, 6.056, -10.282], [0.012, 9.687, -10.264], [-3.849, 10.431, -10.153], [-3.895, 12.705, -10.116], [-1.927, 5.831, -8.907], [1.971, 9.574, -8.913], [-5.832, 9.692, -8.896], [1.81, 5.643, -8.847], [-5.719, 5.708, -8.841], [-1.837, 9.806, -8.807], [-1.91, 3.85, -7.556], [-5.786, 7.712, -7.557], [-1.934, 7.769, -7.537], [1.944, 7.649, -7.54], [1.845, 3.812, -7.409], [-1.873, 11.61, -7.37], [0.007, -0.0, -6.157], [-0.064, 3.853, -6.102], [0.004, 7.709, -6.164], [-3.777, 3.852, -6.108], [-3.863, 7.706, -6.162], [-3.879, 11.564, -6.118], [0.0, 1.927, -4.769], [0.0, 5.781, -4.769], [0.0, 9.634, -4.769], [-3.854, 5.781, -4.769], [-3.854, 9.634, -4.769], [-3.854, 13.488, -4.769], [-5.781, 5.781, -3.406], [-5.781, 9.634, -3.406], [1.927, 5.781, -3.406], [-1.927, 1.927, -3.406], [-1.927, 5.781, -3.406], [-1.927, 9.634, -3.406], [-5.781, 7.708, -2.044], [1.927, 3.854, -2.044], [1.927, 7.708, -2.044], [-1.927, 3.854, -2.044], [-1.927, 7.708, -2.044], [-1.927, 11.561, -2.044], [-3.854, 3.854, -0.681], [-3.854, 7.708, -0.681], [-3.854, 11.561, -0.681], [0.0, 0.0, -0.681], [0.0, 3.854, -0.681], [0.0, 7.708, -0.681], [-3.854, 5.781, 0.681], [-3.854, 9.634, 0.681], [-3.854, 13.488, 0.681], [0.0, 1.927, 0.681], [0.0, 5.781, 0.681], [0.0, 9.634, 0.681], [1.927, 9.634, 2.044], [-1.927, 5.781, 2.044], [-1.927, 9.634, 2.044], [-5.781, 5.781, 2.044], [-5.781, 9.634, 2.044], [1.927, 5.781, 2.044], [-1.927, 3.854, 3.406], [-1.927, 7.708, 3.406], [-1.927, 11.561, 3.406], [-5.781, 7.708, 3.406], [1.927, 3.854, 3.406], [1.927, 7.708, 3.406], [0.0, 0.0, 4.769], [0.0, 3.854, 4.769], [0.0, 7.708, 4.769], [-3.854, 3.854, 4.769], [-3.854, 7.708, 4.769], [-3.854, 11.561, 4.769], [-0.001, 1.927, 6.132], [-0.001, 5.78, 6.13], [-0.001, 9.634, 6.129], [-3.854, 5.782, 6.13], [-3.854, 9.635, 6.132], [-3.855, 13.488, 6.133], [-1.928, 5.782, 7.493], [-1.926, 9.637, 7.494], [1.924, 9.633, 7.494], [1.924, 5.78, 7.496], [-5.78, 5.783, 7.496], [-5.782, 9.635, 7.497], [-1.932, 3.854, 8.852], [-1.923, 7.709, 8.852], [-1.92, 11.563, 8.855], [1.916, 7.708, 8.854], [-5.777, 7.709, 8.856], [1.92, 3.854, 8.856], [-3.851, 11.563, 10.205], [-3.861, 15.414, 10.205], [-0.011, 3.854, 10.218], [-3.845, 7.709, 10.216], [-0.006, 7.707, 10.228], [-3.85, 3.855, 10.227], [-3.856, 13.489, 11.625], [-3.842, 9.64, 11.632], [-0.017, 1.922, 11.632], [-0.017, 5.777, 11.653], [-0.002, 9.634, 11.658], [-3.839, 5.786, 11.65], [1.923, 3.832, 13.133], [-5.782, 7.727, 13.132], [1.923, 7.671, 13.171], [-1.927, 11.599, 13.161], [-1.931, 7.73, 13.207], [-1.929, 3.832, 13.203], [-3.864, 11.157, 17.263], [-3.899, 6.462, 17.258], [-0.053, 9.584, 17.284], [-0.002, 5.055, 17.242], [-0.0, 0.469, 17.295], [-5.739, 9.743, 20.761], [-1.882, 12.773, 20.891], [-1.971, 8.06, 20.859], [-1.953, 3.448, 20.796], [1.856, 6.511, 20.818], [0.035, 0.585, 24.173], [-4.061, 11.777, 24.592], [-4.017, 7.187, 24.835], [0.147, 9.066, 24.63], [-0.109, 4.67, 24.624]]}}], "notes_on_the_results": {"why_null": "Values of rough_electron_barriers_at_the_semiconductors_upper_and_lower_faces_from_the_field_in_its_middle_eV that aren't known to be sound are left out.", "notes": ["in cells 1, 2 and 3 the two interfaces together are rich in the semiconductor's anions, as the search could choose among a face's endings and add atoms; a real contact with fewer to draw on could have another barrier", "in cell 1 none of the contact's atoms is clear of the semiconductor's, so the Fermi level is the reacted layer's, which needn't be a metal", "in cell 1 part of the thin contact has sheared or left its crystal's sites, and the interface energy includes what that gained", "in all of its cells the two crystals have mixed, so the interface isn't abrupt: the barrier there is that of the mixed layer found, and not of the contact's own crystal and face, and the interface energy includes the heat of that reaction, as far as this thin cell and short search let it go", "the search could add or remove atoms at the chemical potentials given, as if from a reservoir, and the interface energy includes what that gained; had the two crystals been their only source, with pure elements left over, the same cells would give −0.98 J/m², or less if those elements reacted in turn", "in cell 2 the thin contact has sheared, changed its structure or lost its order, as most atoms in its middle have left its crystal's sites, and the interface energy includes what that gained"]}, "run_times": ["structure search with the learned potential PET-MAD, 4 runs (130 to 184 atoms): 481 to 889 s each on 16 vCPUs (AMD EPYC, Intel Xeon).", "r²SCAN relaxation in our DFT code, 2 runs (130 to 164 atoms): 131 to 876 s each on 16 vCPUs (AMD EPYC, Intel Xeon).", "r²SCAN single point in our DFT code (164 atoms): 134 s on 60 vCPUs (AMD EPYC).", "r²SCAN single point in our DFT code (130 atoms): 215 s on 16 vCPUs (Intel Xeon).", "structure search with the learned potential PET-MAD (183 atoms): 662 s on 16 vCPUs (Intel Xeon).", "r²SCAN relaxation of a contact's cell in our DFT code (183 atoms): 406 s on 32 vCPUs (AMD EPYC).", "r²SCAN single point of a contact's cell in our DFT code (183 atoms): 458 s on 60 vCPUs (Intel Xeon).", "r²SCAN single point of the bulk semiconductor in our DFT code (2 atoms): 7 s on 16 vCPUs (Intel Xeon).", "r²SCAN single points of the bulk references in our DFT code, 3 runs (2 to 4 atoms): 6 to 11 s each on 8 vCPUs (AMD EPYC, Intel Xeon).", "r²SCAN single points of the bulk references in our DFT code (1 atoms): 4 s on 16 vCPUs (AMD EPYC)."]}